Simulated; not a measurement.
{"formula": "Cs2In2(Te4O10)(TeO3)2", "space_group": "P-1", "property": "relaxed structure and ground state", "method": {"name": "PBEsol", "program": "dft", "in_general": "The crystal is relaxed with density functional theory in a plane-wave PAW code, using PBEsol, a GGA functional, with spin. DFT starts from a learned potential's guess (PET-MAD or PET-OMat) where that lies near the starting structure, and from the starting structure too where the guess goes far. A few collinear magnetic orders are tried wherever a moment survives, and the relaxation keeps the starting symmetry unless such an order lowers it. All this is at 0 K, for perfectly ordered crystals, without zero-point energy, spin–orbit coupling, a Hubbard U or long-range dispersion forces."}, "notes": ["Its formula, as written here, counts as 2 formula units."], "values": {"volume_Å3_per_atom": 17.98, "density_g_per_cm3": 5.39, "formation_energy_eV_per_atom": -1.317, "band_gap_eV": 2.99, "least_direct_gap_eV": 3.02, "magnetic_order": "none"}, "structure": {"cell": {"a": 5.807, "b": 7.794, "c": 11.18, "alpha": 78.61, "beta": 89.7, "gamma": 70.84}, "sites": [["Cs", "2i", 0.1538, 0.6177, 0.3361], ["In", "1a", 0, 0, 0], ["In", "1f", 0.5, 0, 0.5], ["Te", "2i", 0.0618, 0.8386, 0.6492], ["Te", "2i", 0.223, 0.514, 0.9192], ["Te", "2i", 0.4822, 0.0366, 0.1582], ["O", "2i", 0.1131, 0.46, 0.1056], ["O", "2i", 0.1815, 0.2285, 0.4212], ["O", "2i", 0.1942, 0.7605, 0.9244], ["O", "2i", 0.2399, 0.5851, 0.731], ["O", "2i", 0.2554, 0.127, 0.9111], ["O", "2i", 0.2624, 0.9037, 0.158], ["O", "2i", 0.2566, 0.8358, 0.5133], ["O", "2i", 0.3848, 0.0561, 0.6785]], "relaxed_in": "PBEsol", "starting_structure": "a measured one from the Crystallography Open Database", "before_relaxation": {"space_group": "P-1", "cell": {"a": 5.808, "b": 7.746, "c": 11.288, "alpha": 79.55, "beta": 89.42, "gamma": 69.38}, "sites": [["Cs", "2i", 0.1813, 0.61, 0.3391], ["In", "1a", 0, 0, 0], ["In", "1f", 0.5, 0, 0.5], ["Te", "2i", 0.0766, 0.8259, 0.6523], ["Te", "2i", 0.2215, 0.5085, 0.9205], ["Te", "2i", 0.4861, 0.0241, 0.1659], ["O", "2i", 0.1107, 0.465, 0.1026], ["O", "2i", 0.1648, 0.2218, 0.4293], ["O", "2i", 0.184, 0.7561, 0.9228], ["O", "2i", 0.2338, 0.5731, 0.7342], ["O", "2i", 0.2395, 0.1287, 0.9023], ["O", "2i", 0.2743, 0.8955, 0.1481], ["O", "2i", 0.2936, 0.8137, 0.5306], ["O", "2i", 0.4068, 0.0767, 0.6727]]}}, "measured": ["Measured at 298 K: a = 5.808 Å, b = 7.746 Å, c = 11.288 Å, α = 79.55°, β = 89.42° and γ = 69.38° (Bae et al., Inorganic Chemistry, 2014; COD 4341257). The relaxed volume is 0.2% larger. In the measured cell, the relaxed fractional coordinates put every atom within 0.28 Å of its measured place."], "notes_on_the_results": {"notes": ["Relaxed Cs₂In₂(Te₄O₁₀)(TeO₃)₂ (its formula unit is taken as CsInTe₃O₈): space group P-1, 26 atoms in the primitive cell, 17.98 Å³ per atom, 5.39 g/cm³", "Neighbours: Cs has 9 O at 2.91 to 3.51 Å [1 more O at 4.10 Å]. In1 and In2 have 6 O at 2.15 to 2.18 Å [InO₆ octahedron, angles 85 to 95°]. Te1 and Te3 have 3 O at 1.88 to 1.94 Å [TeO₃ trigonal pyramid]. Te2 has 4 O at 1.89 to 2.18 Å. O1 has 2 Te at 1.91 and 2.18 Å (102° apart) and 1 Cs at 3.11 Å. O2 has 1 Te at 1.88 Å, 1 In at 2.15 Å (Te–O–In 115°) and 2 Cs at 2.94 and 3.51 Å. O3 has 1 Te at 1.89 Å and 1 In at 2.17 Å (Te–O–In 145°). O4 has 2 Te at 1.94 and 2.08 Å (118° apart) and 2 Cs at 3.34 and 3.50 Å. O5 and O8 have 1 Te at 1.89 to 1.91 Å, 1 In at 2.17 to 2.18 Å (Te–O–In 115 to 136°) and 1 Cs at 3.30 to 3.47 Å. O6 and O7 have 1 Te at 1.89 Å, 1 In at 2.18 Å (Te–O–In 115 to 117°) and 1 Cs at 2.91 to 3.03 Å.", "Formation energy: −1.317 eV per atom, from bcc Cs (space group Im-3m), tetragonal In (space group I4/mmm), trigonal Te (space group P3_121) and O₂ molecules.", "Magnetism: no moments survive from a start with parallel spins.", "Band gap (PBEsol): 2.99 eV, indirect, from a point near k = (0.31, 0.56, 0.44) to a point near k = (0.54, 0.25, 0.27). At their nearest, the two edges' k-points lie 0.24 Å⁻¹ apart. The least direct gap is 3.02 eV, at a point near k = (0.42, 0.62, 0.61). Here k is in the reciprocal axes of the conventional cell."]}, "run_times": {"this_calculation": ["The learned potential PET-MAD, first guess at the structure, which DFT may not use (26 atoms): 19 s on 4 vCPUs (Intel Xeon).", "PBEsol single point, 2 runs (26 atoms): 14 s (100 k-points) and 27 s (24 k-points, spin-polarised) on 16 vCPUs.", "PBEsol relaxation (26 atoms, 24 k-points, 8 steps): 16 s on 16 vCPUs (Intel Xeon).", "PBEsol single point with band energies, 3 runs (26 atoms, 24 k-points): from 9 s (bands at 39 k-points) to 17 s (bands at 111 k-points) on 16 vCPUs (AMD EPYC), summing to 35 s.", "Together these used 26 vCPU-minutes."]}}